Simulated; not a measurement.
{"formula": "Y4Co4Ga", "space_group": "C2/m", "property": "magnetic moments under pressure", "method": {"name": "r²SCAN, from cells of slightly less and more volume with the shape and atoms relaxed, at 0 K", "program": "dft", "known_error": "In our tests of r²SCAN on three strongly magnetic metals, the net moment's fall with pressure was within 12% of the measured one in two of them, but three times too small in YFe₂, and in 29 crystals whose d ln m/d ln V was 1 or more, another meta-GGA found no magnetic order in half, and typically differed by a factor of two in the rest."}, "notes": ["The remaining notes are on the crystal's structure and ground state.", "r²SCAN puts the magnetic metals Cr, Fe and Co too low in energy beside many of their compounds, so one that has been made can seem unstable, most of all where that element is among its competing phases.", "r²SCAN can give a metal moments that are too large, or that the real one lacks, and can choose the wrong order."], "caution": "The crystal's structure or ground state is in some doubt; see the notes after the results.", "values": {"log_moment_slope_with_log_volume": 1.61, "hydrostatic_bulk_modulus_GPa": 78.1}, "structure": {"cell": {"a": 10.228, "b": 4.234, "c": 8.598, "beta": 108.3}, "sites": [["Y", "4i", 0.112, 0, 0.3807], ["Y", "4i", 0.2319, 0, 0.8366], ["Co", "4i", 0.4211, 0, 0.3746], ["Co", "4i", 0.4689, 0, 0.131], ["Ga", "2a", 0, 0, 0]], "relaxed_in": "r²SCAN", "starting_structure": "a calculated one from the Materials Project"}, "ground_state": {"method": "r²SCAN", "program": "dft", "energy_above_hull_meV_per_atom": 56, "magnetic_order": "ferromagnetic", "kind_of_order_is_decided_in_this_method": false}, "notes_on_the_results": {"notes": ["With 2% less and more volume (steps of 0.02 in ln V), and the shape and atoms relaxed, in the same magnetic order, the pressure changes by +1.63 and −1.49 GPa, which is a bulk modulus of 78.1 GPa. Each 1% of volume changes a by 0.51%, b by 0.20% and c by 0.31%, and the angles too.", "The integral of the spin density's size, which is 0.87 μB per atom, changes by −3.22% when squeezed and by +3.21% when stretched, so d ln m/d ln V is 1.61. The net moment changes by −0.029 and +0.028 μB per formula unit.", "The remaining notes are on the crystal's structure and ground state.", "The magnetic order is undecided, since the lowest states are too close to rank with confidence."]}, "run_times": {"this_property": ["r²SCAN relaxation in a fixed cell, 9 runs (9 atoms, 480 k-points, spin-polarised): from 29 s (3 steps) to 65 s (4 steps) on 16 vCPUs (AMD EPYC), summing to 7.1 min."]}}